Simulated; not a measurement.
{"formula": "Ba3In4Al2", "space_group": "C2/m", "property": "Bader charges", "method": {"name": "r²SCAN, with Bader's analysis of the density", "program": "our DFT code", "known_error": "In our tests on over 100 crystals, our DFT code's and VASP's mean charges of an element differed by 0.01 e in the median, and by about 0.3 e at most, in perchlorates, where our DFT code's match a calculation with all the electrons."}, "notes": ["Sites are numbered by element in the order of the structure's list, and are given only where an element's atoms differ by 0.05 e or more.", "A Bader charge is not an oxidation state: in a salt it's usually smaller, and in an alloy it also counts how the atoms share the space.", "Our own script averages the atoms' charges, and gives any maximum of the density on a bond between two like atoms of a non-metal or metalloid to those atoms.", "Electrons between the atoms, as in an electride, count as an atom's unless the density has a maximum there."], "values": {"mean_charges_e": {"Ba": 1.27, "In": -1.04, "Al": 0.19}, "charges_of_unlike_sites_e": {"In1": -1.16, "In2": -0.93}, "mean_basin_volumes_Å3": {"Ba": 31.7, "In": 40.6, "Al": 27.0}}, "structure": {"cell": {"a": 13.375, "b": 4.77, "c": 9.813, "beta": 95.88}, "sites": [["Ba", "2a", 0, 0, 0], ["Ba", "4i", 0.3348, 0, 0.3353], ["In", "4i", 0.0579, 0, 0.3843], ["In", "4i", 0.2799, 0, 0.9374], ["Al", "4i", 0.3891, 0, 0.7201]], "relaxed_in": "r²SCAN", "starting_structure": "a calculated one from the Alexandria database"}, "ground_state": {"method": "r²SCAN", "program": "our DFT code", "energy_above_hull_meV_per_atom": 45, "magnetic_order": "none"}, "run_times": {"this_property": ["Our DFT code, r²SCAN single point with Bader charges (9 atoms, 375 k-points): 14 s on 16 vCPUs (AMD EPYC)."]}}